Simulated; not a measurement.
{"formula": "SrZnGa3", "space_group": "I-4m2", "property": "relaxed structure and formation energy", "method": {"name": "r²SCAN", "program": "dft", "known_error": "On alloys and other crystals with few anions or none in our tests, it missed measured formation enthalpies by 0.05 eV per atom and volumes by 1.5% on average. Its competing phases and elements may have used one too. Put on one zero, their energies agreed within 0.13 meV per atom in nine of ten, but about one magnetic run in fifty ended in another state."}, "notes": ["A learned potential took the relaxation's first steps, and DFT finished it. No distortion of lower symmetry was looked for, except any that an order of spins or orbitals brings, so the crystal may be unstable against one.", "The hull is built from a list of measured and predicted phases of these elements, in the same method. Most of those were relaxed by a learned potential and then loosely by DFT, which in a few left the potential's cell as it was.", "The states at the Fermi level are averaged over about 0.1 eV.", "A label such as Ga1 counts that element's sites, in the structure's order.", "The formation energy is relative to fcc Sr (ferromagnetic in r²SCAN, unlike the real metal; the moments lower that metal by about 8 meV per Sr atom), hcp Zn and α-Ga."], "structure": {"cell": {"a": 4.321, "c": 10.909}, "sites": [["Sr", "2a", 0, 0, 0], ["Zn", "2c", 0, 0.5, 0.25], ["Ga", "2d", 0, 0.5, 0.75], ["Ga", "4e", 0, 0, 0.3835]], "relaxed_in": "r²SCAN", "before_relaxation": {"source": "a calculated one from the Alexandria database", "space_group": "I-4m2", "cell": {"a": 4.398, "c": 10.927}, "sites": [["Sr", "2a", 0, 0, 0], ["Zn", "2c", 0, 0.5, 0.25], ["Ga", "2d", 0, 0.5, 0.75], ["Ga", "4e", 0, 0, 0.3834]]}}, "values": {"formation_energy_eV_per_atom": -0.46, "energy_above_hull_meV_per_atom": 0, "cohesive_energy_eV_per_atom": 2.82, "band_gap_eV": 0.0, "states_at_fermi_level_per_eV_per_atom": 0.24, "unenhanced_sommerfeld_coefficient_mJ_per_K2_per_mol_of_atoms": 0.57, "density_g_per_cm3": 5.9, "volume_Å3_per_atom": 20.37, "magnetic_order": "none", "dimensions_of_bonding": 3, "is_polar": false, "nearest_neighbours_Å": {"Ga–Ga": 2.54, "Zn–Ga": 2.61, "Sr–Ga": 3.31}, "neighbours": {"Sr": "12 Ga (8 at 3.31 and 4 at 3.48 Å) and 4 Zn at 3.48 Å", "Zn": "8 Ga (4 at 2.61 and 4 at 3.06 Å) and 4 Sr at 3.48 Å [distorted cuboctahedron]", "Ga1": "4 Ga at 2.61 Å, 4 Zn at 3.06 Å and 4 Sr at 3.48 Å [distorted cuboctahedron]", "Ga2": "3 Ga (1 at 2.54 and 2 at 2.61 Å), 2 Zn at 2.61 Å and 4 Sr at 3.31 Å"}, "lowest_mixture_of_other_formulas": [{"formula": "Sr2ZnGa7", "space_group": "P-4m2", "share_of_atoms": 0.667, "formation_energy_eV_per_atom": -0.468, "structure_is_from": "Alexandria"}, {"formula": "SrZn2Ga2", "space_group": "I4/mmm", "share_of_atoms": 0.333, "formation_energy_eV_per_atom": -0.419, "structure_is_by_analogy": true}], "energy_above_that_mixture_meV_per_atom": -8}, "notes_on_the_results": {"notes": ["Another structure of this formula, one built by analogy with a form of SrZnIn₃, in space group I4mm, lies 12 meV per atom above the crystal.", "No moments survive from a start with parallel spins."]}, "run_times": {"relaxation_and_ground_state": ["The learned potential PET-MAD, first guess at the structure, which DFT may not use (5 atoms): 11 s on 4 vCPUs (AMD EPYC).", "r²SCAN single point, 4 runs (5 atoms): from 8 s (400 k-points, light settings) to 14 s (864 k-points) on 4 vCPUs (AMD EPYC), summing to 42 s.", "r²SCAN relaxation (5 atoms, 400 k-points, 5 steps): 13 s on 4 vCPUs (AMD EPYC).", "r²SCAN single point with band energies (5 atoms, 512 k-points, bands at 199 k-points): 26 s on 4 vCPUs (AMD EPYC).", "Together these used 6.1 vCPU-minutes."]}}